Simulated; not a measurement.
{"formula": "C16H24N6O22", "space_group": "P-1", "property": "electric field gradients and quadrupole couplings", "method": {"name": "r²SCAN+rVV10", "program": "dft", "known_error": "In our tests on 74 crystals, 83 quadrupole couplings of various elements lay typically 10% from the measured ones, and within 25% four times in five, though small ones can be far off."}, "notes": ["The gradients are for atoms at rest. Vzz is the tensor's principal value of largest size. A coupling is the size of eQVzz/h, for the isotope's tabulated quadrupole moment Q (Stone, IAEA, INDC(NDS)-0833, 2021). A site's number counts its element's sites in the structure's order.", "Our tests had no ²H, and no ¹⁴N in a molecule. Where water or a CH₃, NH₃ or NH₄ group turns, a measured coupling is an average, and can be far smaller.", "The remaining notes are on the crystal's structure and ground state.", "In a crystal of molecules, the gap in r²SCAN+rVV10 was typically 35 to 45% narrower than by G₀W₀ in our tests."], "caution": "Some of these results are doubtful; see the notes after them.", "values": {"sites": {"C1": {"Vzz_1e21_V_per_m2": 3.54, "asymmetry": 0.6}, "C2": {"Vzz_1e21_V_per_m2": 3.43, "asymmetry": 0.63}, "C3": {"Vzz_1e21_V_per_m2": 2.8, "asymmetry": 0.49}, "C4": {"Vzz_1e21_V_per_m2": 2.4, "asymmetry": 0.58}, "C5": {"Vzz_1e21_V_per_m2": 2.54, "asymmetry": 0.54}, "C6": {"Vzz_1e21_V_per_m2": 2.89, "asymmetry": 0.54}, "C7": {"Vzz_1e21_V_per_m2": 3.41, "asymmetry": 0.52}, "C8": {"Vzz_1e21_V_per_m2": 3.53, "asymmetry": 0.29}, "H1": {"Vzz_1e21_V_per_m2": 3.17, "asymmetry": 0.1, "isotope": "2H", "quadrupole_coupling_size_MHz": 0.219, "highest_NQR_line_MHz": 0.17}, "H2": {"Vzz_1e21_V_per_m2": 2.03, "asymmetry": 0.14, "isotope": "2H", "quadrupole_coupling_size_MHz": 0.14, "highest_NQR_line_MHz": 0.11}, "H3": {"Vzz_1e21_V_per_m2": 3.13, "asymmetry": 0.1, "isotope": "2H", "quadrupole_coupling_size_MHz": 0.217, "highest_NQR_line_MHz": 0.168}, "H4": {"Vzz_1e21_V_per_m2": 4.13, "asymmetry": 0.09, "isotope": "2H", "quadrupole_coupling_size_MHz": 0.285, "highest_NQR_line_MHz": 0.221}, "H5": {"Vzz_1e21_V_per_m2": 2.03, "asymmetry": 0.16, "isotope": "2H", "quadrupole_coupling_size_MHz": 0.141, "highest_NQR_line_MHz": 0.111}, "H6": {"Vzz_1e21_V_per_m2": 3.37, "asymmetry": 0.12, "isotope": "2H", "quadrupole_coupling_size_MHz": 0.233, "highest_NQR_line_MHz": 0.182}, "H7": {"Vzz_1e21_V_per_m2": 1.02, "asymmetry": 0.27, "isotope": "2H", "quadrupole_coupling_size_MHz": 0.07, "highest_NQR_line_MHz": 0.057}, "H8": {"Vzz_1e21_V_per_m2": 2.74, "asymmetry": 0.11, "isotope": "2H", "quadrupole_coupling_size_MHz": 0.189, "highest_NQR_line_MHz": 0.147}, "H9": {"Vzz_1e21_V_per_m2": 2.31, "asymmetry": 0.05, "isotope": "2H", "quadrupole_coupling_size_MHz": 0.159, "highest_NQR_line_MHz": 0.121}, "H10": {"Vzz_1e21_V_per_m2": 1.79, "asymmetry": 0.14, "isotope": "2H", "quadrupole_coupling_size_MHz": 0.123, "highest_NQR_line_MHz": 0.097}, "H11": {"Vzz_1e21_V_per_m2": 3.4, "asymmetry": 0.12, "isotope": "2H", "quadrupole_coupling_size_MHz": 0.235, "highest_NQR_line_MHz": 0.183}, "H12": {"Vzz_1e21_V_per_m2": 3.23, "asymmetry": 0.13, "isotope": "2H", "quadrupole_coupling_size_MHz": 0.223, "highest_NQR_line_MHz": 0.175}, "O1": {"Vzz_1e21_V_per_m2": -14.2, "asymmetry": 0.12, "isotope": "17O", "quadrupole_coupling_size_MHz": 8.78, "highest_NQR_line_MHz": 2.63}, "O2": {"Vzz_1e21_V_per_m2": -14.3, "asymmetry": 0.15, "isotope": "17O", "quadrupole_coupling_size_MHz": 8.88, "highest_NQR_line_MHz": 2.65}, "O3": {"Vzz_1e21_V_per_m2": -10.9, "asymmetry": 0.91, "isotope": "17O", "quadrupole_coupling_size_MHz": 6.78, "highest_NQR_line_MHz": 1.82}, "O4": {"Vzz_1e21_V_per_m2": 12.4, "asymmetry": 0.12, "isotope": "17O", "quadrupole_coupling_size_MHz": 7.66, "highest_NQR_line_MHz": 2.29}, "O5": {"Vzz_1e21_V_per_m2": -10.5, "asymmetry": 0.99, "isotope": "17O", "quadrupole_coupling_size_MHz": 6.5, "highest_NQR_line_MHz": 1.72}, "O6": {"Vzz_1e21_V_per_m2": 11.4, "asymmetry": 0.23, "isotope": "17O", "quadrupole_coupling_size_MHz": 7.03, "highest_NQR_line_MHz": 2.09}, "O7": {"Vzz_1e21_V_per_m2": 12.2, "asymmetry": 0.2, "isotope": "17O", "quadrupole_coupling_size_MHz": 7.54, "highest_NQR_line_MHz": 2.24}, "O8": {"Vzz_1e21_V_per_m2": -12.9, "asymmetry": 0.86, "isotope": "17O", "quadrupole_coupling_size_MHz": 7.96, "highest_NQR_line_MHz": 2.15}, "O9": {"Vzz_1e21_V_per_m2": -13.0, "asymmetry": 0.74, "isotope": "17O", "quadrupole_coupling_size_MHz": 8.07, "highest_NQR_line_MHz": 2.23}, "O10": {"Vzz_1e21_V_per_m2": -14.2, "asymmetry": 0.18, "isotope": "17O", "quadrupole_coupling_size_MHz": 8.8, "highest_NQR_line_MHz": 2.62}, "O11": {"Vzz_1e21_V_per_m2": -13.3, "asymmetry": 0.24, "isotope": "17O", "quadrupole_coupling_size_MHz": 8.22, "highest_NQR_line_MHz": 2.44}, "N1": {"Vzz_1e21_V_per_m2": -9.62, "asymmetry": 0.36, "Vzz_axis": "at 59° to its shortest bond (to C)", "isotope": "14N", "quadrupole_coupling_size_MHz": 4.76, "highest_NQR_line_MHz": 3.99}, "N2": {"Vzz_1e21_V_per_m2": -9.89, "asymmetry": 0.38, "Vzz_axis": "at 59° to its shortest bond (to C)", "isotope": "14N", "quadrupole_coupling_size_MHz": 4.89, "highest_NQR_line_MHz": 4.13}, "N3": {"Vzz_1e21_V_per_m2": 8.47, "asymmetry": 0.13, "Vzz_axis": "towards a neighbouring N", "isotope": "14N", "quadrupole_coupling_size_MHz": 4.19, "highest_NQR_line_MHz": 3.28}}}, "structure": {"cell": {"a": 7.136, "b": 9.175, "c": 9.391, "alpha": 83.03, "beta": 85.15, "gamma": 73.17}, "sites": [["C", "2i", 0.1119, 0.2597, 0.3313], ["C", "2i", 0.1417, 0.9714, 0.1947], ["C", "2i", 0.1656, 0.2405, 0.175], ["C", "2i", 0.1868, 0.1075, 0.11], ["C", "2i", 0.2603, 0.3558, 0.9633], ["C", "2i", 0.2813, 0.2228, 0.8971], ["C", "2i", 0.3222, 0.4896, 0.8881], ["C", "2i", 0.3396, 0.2084, 0.7397], ["H", "2i", 0.0158, 0.6224, 0.3064], ["H", "2i", 0.1765, 0.7548, 0.1888], ["H", "2i", 0.1791, 0.5287, 0.2015], ["H", "2i", 0.1924, 0.887, 0.536], ["H", "2i", 0.2368, 0.2354, 0.5103], ["H", "2i", 0.3244, 0.9189, 0.8804], ["H", "2i", 0.3011, 0.7069, 0.8945], ["H", "2i", 0.3256, 0.4812, 0.5783], ["H", "2i", 0.3389, 0.5451, 0.4016], ["H", "2i", 0.3711, 0.6528, 0.5279], ["H", "2i", 0.3741, 0.8454, 0.7315], ["H", "2i", 0.3987, 0.8805, 0.4641], ["O", "2i", 0.0475, 0.661, 0.6288], ["O", "2i", 0.0573, 0.9819, 0.3135], ["O", "2i", 0.1547, 0.6039, 0.2727], ["O", "2i", 0.1986, 0.8488, 0.127], ["O", "2i", 0.2285, 0.3056, 0.6508], ["O", "2i", 0.2457, 0.6155, 0.947], ["O", "2i", 0.2618, 0.1967, 0.4106], ["O", "2i", 0.3306, 0.8374, 0.5471], ["O", "2i", 0.3785, 0.8229, 0.8361], ["O", "2i", 0.4408, 0.4719, 0.7851], ["O", "2i", 0.4821, 0.1021, 0.7077], ["N", "2i", 0.201, 0.3633, 0.1009], ["N", "2i", 0.2453, 0.1, 0.9718], ["N", "2i", 0.3972, 0.5389, 0.5014]], "relaxed_in": "r²SCAN+rVV10", "starting_structure": "a measured one from the Crystallography Open Database"}, "ground_state": {"method": "r²SCAN+rVV10", "program": "dft", "energy_above_hull_meV_per_atom": 148, "magnetic_order": "none"}, "notes_on_the_results": {"notes": ["By Löwdin's projections, N1's p orbital along the axis of Vzz holds 1.58 electrons, and the two across it 1.13 each on average; N2's p orbital along the axis of Vzz holds 1.58 electrons, and the two across it 1.13 each on average; N3's p orbital along the axis of Vzz holds 1.06 electrons, and the two across it 1.45 each on average. These counts move charge from anions to cations, so they compare only between sites with like neighbours, and to about 0.03 electron. In our tests such counts followed large changes of a gradient, but not always those of about 10%.", "Where the asymmetry is near 1, Vzz's sign and axis say little.", "The remaining notes are on the crystal's structure and ground state.", "Its volume ends 6% smaller than in the measured structure from which it began. The calculation leaves out thermal and zero-point expansion."]}, "run_times": {"this_property": ["r²SCAN+rVV10 single point with electric field gradients (68 atoms, 72 k-points): 55 s on 16 vCPUs (Intel Xeon).", "r²SCAN+rVV10 single point (68 atoms, 72 k-points): 86 s on 16 vCPUs (Intel Xeon).", "Together these used 38 vCPU-minutes."]}}